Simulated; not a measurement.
{"formula": "CeUCl6", "space_group": "P-6", "property": "magnetic ground state among collinear orders", "method": {"name": "r²SCAN+U (U = 1 eV on Ce and 1 eV on uranium)", "program": "dft", "known_error": "On oxides and halides of Ce and uranium we have tested it on only two measured magnets, which are too few to give its error."}, "notes": ["The moments are spins alone, and a site's is that within a sphere whose radius is about 0.4 of its atom's shortest bond.", "The values with spin–orbit coupling rest on a further run, with no atom moved and the spins started along c. All the others leave it out. A small change in Ce's spin doesn't show that the coupling matters little.", "The moments on uranium are the spins alone, without the orbital moment, which opposes the spin and is usually as large or larger. The real moments on uranium, and their order, may be quite different, or they may vanish.", "In our tests on UO₂, CeO₂ and CeF₃, the gap in r²SCAN+U was about 1 to 3 eV too narrow (against the measured gaps in Chen and Kaltsoyannis, J. Phys. Chem. C 126, 11426, 2022; Lukens et al., Chemical Science, 2023; and Itoh et al., Journal of Luminescence, 2009).", "With spin–orbit coupling a gap in r²SCAN+U is usually too narrow, so it needn't be nearer the real one than the gap without."], "caution": "Some of these results are doubtful; see the notes after them.", "values": {"magnetic_order": "antiferromagnetic", "net_moment_μB_per_formula_unit": 0.0, "site_moments_μB": {"Ce": [0.99, -0.99], "U": [2.77, -2.77]}, "with_spin_orbit": {"sizes_of_spin_moments_μB": {"Ce": 0.98, "U": 2.67}}, "without_it_on_the_same_k_points": {"sizes_of_spin_moments_μB": {"Ce": 0.99, "U": 2.77}}}, "structure": {"cell": {"a": 7.52, "c": 4.321}, "sites": [["Ce", "1a", 0, 0, 0], ["U", "1d", "1/3", "2/3", 0.5], ["Cl", "3j", 0.056, 0.4197, 0], ["Cl", "3k", 0.2763, 0.2472, 0.5]], "relaxed_in": "r²SCAN+U (U = 1 eV on Ce and 1 eV on uranium)", "starting_structure": "a calculated one from the Open Quantum Materials Database"}, "ground_state": {"method": "r²SCAN+U", "program": "dft", "energy_above_hull_meV_per_atom": 0}, "notes_on_the_results": {"notes": ["By their coarse meshes of k-points, the list's energies can be several meV off.", "U spins are parallel out to 4.32 Å, and opposed in 2/3 of the U–U pairs at 7.52 Å and in none at 8.64 Å. Ce spins are parallel out to 4.32 Å, and opposed in 2/3 of the Ce–Ce pairs at 7.52 Å and in none at 8.64 Å. The spins form alternating (110) layers, 3.8 Å apart.", "This is the lowest state found from six collinear starts. The list's distances and energies, per Ce or U atom, are from rougher runs with fewer k-points, on the structure relaxed from parallel spins. With the two compared states relaxed and with the full k-points, this state lies 39 meV per Ce or U atom below parallel spins. The list leaves out the state without moments, which lies at +1824. In the list, the state at +275 is a metal.", "An order of the f orbitals strains the crystal by up to 0.4% and shifts atoms by up to 0.02 Å, which is averaged out in the structure that is given. Before that averaging, U has 9 Cl at 2.93 to 2.99 Å.", "The electrons with a U may settle in several states, and this is the lowest that a search found in this cell. The orbitals with a U have less symmetry than the starting structure, and the atoms were free to follow. The moment on Ce is the spin alone, without the orbital moment, which opposes the spin and is usually larger. A run that starts from free atoms' orbitals, with high parallel spins, ends instead in a metal. That lies 77 meV per atom above the lowest state that a search of the orbitals finds, with both on a starting guess that a learned potential had relaxed and DFT hadn't."]}}